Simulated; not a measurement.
{"formula": "CaNiPN", "space_group": "P4/nmm", "property": "plasma frequency and Fermi velocity", "method": {"name": "r²SCAN", "program": "The DFT code and BoltzTraP2 26.3.1", "known_error": "In our tests on 28 metals, its plasma frequencies missed the measured ones by 13% in the median and were mostly too high, most of all in the magnets Fe and FeSn, at 1.7 and 2.6 times the measured."}, "notes": ["BoltzTraP2 interpolated the bands from 192 irreducible k-points. The sums over the Fermi surface are at 300 K, without spin–orbit coupling. The plasma frequency is Drude's, unscreened. All electrons are taken to have one mean free path λ, which isn't calculated. Correlations that make electrons heavier are left out."], "structure": {"origin_choice": 2, "cell": {"a": 3.637, "c": 8.128}, "sites": [["Ca", "2c", 0.25, 0.25, 0.3498], ["Ni", "2a", 0.75, 0.25, 0], ["P", "2c", 0.25, 0.25, 0.8431], ["N", "2c", 0.25, 0.25, 0.6415]], "relaxed_in": "r²SCAN", "starting_structure": "a calculated one, made by putting other elements into a structure from the Materials Project or the Crystallography Open Database and relaxing it with the learned potential PET-OMat"}, "values": {"plasma_frequency_eV": 3.6, "rms_fermi_velocity_1e5_m_per_s": 4.23, "resistivity_times_mean_free_path_1e-16_ohm_m2": 16.4, "lowest_plasma_frequency_eV": 1.72, "highest_plasma_frequency_eV": 4.24, "resistivity_times_mean_free_path_along_best_axis_1e-16_ohm_m2": 12.0, "resistivity_times_mean_free_path_along_worst_axis_1e-16_ohm_m2": 65.4}, "ground_state": {"method": "r²SCAN", "program": "dft", "energy_above_hull_meV_per_atom": 0, "magnetic_order": "none"}, "notes_on_the_results": {"notes": ["The plasma frequency is 4.24 eV in the ab plane and 1.72 along c, with a root mean square of 3.60. On their own k-mesh, these sums have 0.37 states per eV and atom at the Fermi level.", "The resistivity times λ is 12.0 × 10⁻¹⁶ Ω m² in the ab plane and 65.4 along c, with a harmonic mean of 16.4."]}, "run_times": {"this_property": ["r²SCAN single point with band energies, 2 runs (8 atoms, 432 k-points): 14 s (bands at 75 k-points) and 20 s (bands at 192 k-points) on 4 vCPUs (AMD EPYC).", "r²SCAN single point with band energies (8 atoms, 432 k-points, bands at 320 k-points): 11 s on 16 vCPUs (AMD EPYC).", "BoltzTraP2, band interpolation and Boltzmann transport, 2 runs (8 atoms, 4 bands): 3 s (75 irreducible k-points) and 3 s (192 irreducible k-points) on 4 vCPUs (Intel Xeon).", "Together these used 5.6 vCPU-minutes."]}}